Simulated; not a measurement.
{"formula": "TiAl", "space_group": "Pnma", "property": "electron–phonon coupling and superconductivity", "method": {"name": "An attempt at harmonic phonons and their coupling to the electrons by linear response in r²SCAN, without spin–orbit coupling, and then at the isotropic Eliashberg equations, with an assumed μ* of 0.13, the conventional value (arXiv:cond-mat/9604124), which we take at the phonons' root mean square energy", "program": "dft", "known_error": "In our tests on 39 superconductors it gave 0.3 to 5.5 times the measured transition temperature, and typically 1.3 times, on 20 its λ was typically 1.5 times the value inferred from experiment, and a few metals that hardly superconduct, or don't, got transitions of up to 12 K."}, "notes": ["Spin fluctuations are left out, and if they are strong here they would lower the transition, or remove it."], "caution": "Some of these results are doubtful; see the notes after them.", "structure": {"cell": {"a": 5.245, "b": 4.499, "c": 5.462}, "sites": [["Ti", "4c", 0.1168, 0.25, 0.1248], ["Al", "4c", 0.0863, 0.25, 0.6263]], "relaxed_in": "r²SCAN", "starting_structure": "a calculated one from the Open Quantum Materials Database"}, "values": {"electron_phonon_coupling_lambda": null, "superconducting_temperature_K": null}, "ground_state": {"method": "r²SCAN", "program": "dft", "energy_above_hull_meV_per_atom": 23, "magnetic_order": "antiferromagnetic", "kind_of_order_is_decided_in_this_method": false}, "notes_on_the_results": {"notes": ["No value is given. The ground state has moments, which a run in PBEsol didn't keep, and this calculation is of the crystal without them.", "The run's numbers follow all the same. They may be far off.", "The DFT code relaxed the crystal again in r²SCAN, where its volume is 0.4% smaller. Linear response gave its harmonic phonons and their coupling to the electrons, on a mesh that stands for a supercell 13 Å wide. The electrons' smearing of 0.4 eV, with which the phonons were calculated, can hide a weak charge-density wave. For the sums over the Fermi surface, the phonons and their coupling were interpolated onto a much denser mesh.", "Coupling: λ = 0.34, with 0.66 states per eV per atom at r²SCAN's Fermi level. The density of states is averaged over much less than 0.1 eV, and a mean over that range differs from it. The phonons that couple have a logarithmic mean of 23.7 meV and a root mean square of 26.9 meV, so λ⟨ω²⟩ = 249 meV². That product goes inversely as the mass of the atoms that move, so it weighs light atoms most, and compares the strength of scattering only between crystals of like masses. The highest phonon is 46.8 meV.", "Phonons under 23.3 meV give half of λ. By wavevector, the 30% of the zone that couples most strongly gives half. The three lowest of the 24 branches give 27%. By the atoms that move, Ti gives 0.21 and Al gives 0.14.", "Transition: the isotropic Eliashberg equations give 0.11 K with an assumed repulsion of μ* = 0.13 at the phonons' root mean square energy, 0.38 K with 0.10 and none down to 0.1 K with 0.16. McMillan's formula gives 0.12 K, and Allen and Dynes's 0.12 K.", "The anisotropic equations, which let the gap vary over the Fermi surface as it can in a clean crystal, and follow the density of states away from the Fermi level, give 0.15 K. At a quarter of that temperature, the middle 90% of the states at the Fermi level have gaps of 0.013 to 0.029 meV, a spread of 71% of their mean. With a transition under 1 K, that spread is unsure, and isn't among the values.", "The coupling makes the electrons 1 + λ = 1.34 times as heavy, and with that their heat capacity over the temperature is γ = 4.20 mJ/(mol K²) per formula unit. The bands alone give a plasma energy of E = 2.6 eV and a Fermi speed of v = 0.25 × 10⁶ m/s, in the mean over directions. Without defects, the London penetration depth is then ħc√(1 + λ)/E = 88 nm. Mitrović's fit gives a superconducting gap of Δ = 0.0161 meV for the isotropic transition, and so a coherence length of ħv/(πΔ(1 + λ)) = 2420 nm.", "With an eighth of the points on the mesh for the Fermi surface, λ comes out within 1%, and the transition within 0.1 K. The full mesh's density of states is within 3% of the converged one. The phonons' own mesh wasn't refined. The phonons were calculated directly at none of the wavevectors that would double the primitive cell, so an instability there could be missed.", "The remaining notes are on the crystal's structure and ground state.", "The crystal lies 23 meV per atom above another structure of this formula, one from the Materials Project in space group P4/mmm.", "The magnetic order is undecided, since the lowest states are too close to rank with confidence. Only some starts reach its moments, and DFT often gives such a metal moments that the real one lacks, so this one's may not be real."]}, "run_times": {"this_property": ["r²SCAN single point, 2 runs (8 atoms): 6 s (72 k-points) and 21 s (672 k-points) on 4 vCPUs (Intel Xeon).", "r²SCAN relaxation (8 atoms, 300 k-points, 5 steps): 8 s on 16 vCPUs (Intel Xeon).", "r²SCAN DFPT electron–phonon coupling with its ground state, Boltzmann resistivity and Eliashberg equations (8 atoms, 6×6×6 k-mesh, 3×3×3 q-mesh, 18×18×18 fine k- and q-mesh): 9.5 min on 60 vCPUs (Intel Xeon).", "Together these used 9.6 vCPU-hours."]}}